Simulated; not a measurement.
{"formula": "AcMnIO6", "space_group": "P312", "property": "electric field gradients and quadrupole couplings", "method": {"name": "r²SCAN", "program": "dft", "known_error": "In our tests on 74 crystals, none a known magnet or with a U, 83 quadrupole couplings lay typically 10% from the measured ones, but small ones can be far off, and in four salts with nearly degenerate d orbitals Fe's Mössbauer splittings were mostly 1.6 to 3 times too large."}, "notes": ["The gradients are for atoms at rest. Vzz is the tensor's principal value of largest size. A coupling is the size of eQVzz/h, for the isotope's tabulated quadrupole moment Q (Stone, IAEA, INDC(NDS)-0833, 2021).", "Spin–orbit coupling is left out, which can move the gradients at and beside I. In our tests it moved some heavy elements' by next to nothing, and Bi's in Bi₂Se₃ by over half.", "We haven't compared a gradient at Ac with measurement, so the known error doesn't cover it.", "The gradients are those of the magnetic state, whose order, uneven filling of the orbitals or slight distortion can give a site a gradient or an asymmetry that the structure's symmetry forbids. Where it makes a site's atoms differ, the largest is given. An NQR line leaves out the hyperfine field of that order, which would split it.", "The remaining notes are on the crystal's structure and ground state.", "r²SCAN can choose the wrong magnetic order, or give one to a crystal that really has none."], "caution": "The crystal's structure or ground state is in some doubt; see the notes after the results.", "values": {"sites": {"Mn": {"Vzz_1e21_V_per_m2": 3.59, "asymmetry": 0.0, "isotope": "55Mn", "quadrupole_coupling_size_MHz": 28.7, "highest_NQR_line_MHz": 8.6}, "Ac": {"Vzz_1e21_V_per_m2": -20.4, "asymmetry": 0.0}, "I": {"Vzz_1e21_V_per_m2": -0.043, "asymmetry": 0.56, "Vzz_axis": "at 45° to its shortest bond (to O)", "isotope": "127I", "quadrupole_coupling_size_MHz": 0.711, "highest_NQR_line_MHz": 0.202}, "O": {"Vzz_1e21_V_per_m2": 13.8, "asymmetry": 0.18, "isotope": "17O", "quadrupole_coupling_size_MHz": 8.57, "highest_NQR_line_MHz": 2.55}}}, "structure": {"cell": {"a": 5.399, "c": 5.245}, "sites": [["Mn", "1a", 0, 0, 0], ["Ac", "1d", "1/3", "2/3", 0.5], ["I", "1e", "2/3", "1/3", 0], ["O", "6l", 0.3712, 0.0561, 0.7945]], "relaxed_in": "r²SCAN", "starting_structure": "a calculated one from the Alexandria database"}, "ground_state": {"method": "r²SCAN", "program": "dft", "energy_above_hull_meV_per_atom": 153, "magnetic_order": "antiferromagnetic"}, "notes_on_the_results": {"notes": ["By Löwdin's projections, I's p orbital along the axis of Vzz holds 0.82 electrons, and the two across it 0.83 each on average. These counts move charge from anions to cations, so they compare only between sites with like neighbours, and to about 0.03 electron. In our tests an imbalance of under 0.2 electron followed the gradient poorly.", "The remaining notes are on the crystal's structure and ground state.", "Without a U, the gap in r²SCAN of a compound with moments on an open d shell can be several times too narrow."]}, "run_times": {"this_property": ["r²SCAN single point with electric field gradients (18 atoms, 192 k-points, spin-polarised): 58 s on 16 vCPUs (Intel Xeon).", "r²SCAN single point (18 atoms, 192 k-points, spin-polarised): 91 s on 16 vCPUs (Intel Xeon).", "Together these used 40 vCPU-minutes."]}}